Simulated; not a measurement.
{"material": "amorphous SiO₂/largely crystalline HfO₂ with an oxide layer of 50% Li and 50% U", "family": "dipole layers between amorphous silica and largely crystalline hafnia", "design": {"dopant": "Li", "codopant": "U", "share": 50}, "added_cations_1e14_per_cm2": {"Li": 3.63, "U": 3.63}, "method": "Learned potentials made this structure. NEP89 quenched the two films, and PET-MAD relaxed them, and then, with every mass set to 25 u, melted the middle of the stack at 5000 K, held it at 3200 K for 4.5 ps, cooled it to 1400 K in 9 ps and then to 100 K, and relaxed it. r²SCAN at 500 eV (PAW, Γ point, dipole correction) then relaxed it for up to 12 steps, towards 0.12 eV/Å. Atoms tagged 0 stayed where the potentials put them, and those tagged 2 moved as one body. The undoped stacks' and crystalline oxides' values were calculated beforehand in the DFT code, with the same PAW files. A threshold shift is the vacuum step of a blank, which is the same stack with a layer of HfO₂, less this stack's.", "check_against_measurements": "This method missed its check: for six elements, differences between mean shifts were 0.32 V off, where 0.25 was allowed and predicting no change gives 0.44. That supports a large change's direction, and not its size. The other quantities are unchecked. No measured shift was compared for Li. No measured shift was compared for U.", "limits": "There is no silicon channel, gate metal or fixed charge, and the layer was put at the interface by hand. The potentials have no explicit long-range electrostatics. PET-MAD's energies favour large dipoles more than r²SCAN's do, so it probably exaggerates differences between layers. The slab's free faces can set its gap. The melt's height is fixed by an assumed volume for each oxide, which the added thickness mostly repeats.", "note": "This is one small glass. Its step scatters from glass to glass by 0.6 to 1.2 V, depending on the layer, so only the mean of many is a prediction. A state's shares are as the DFT code divides it among the atoms, and another division would give other shares.", "zero_of_the_shifts": "The blank only adds HfO₂ to HfO₂, which should shift nothing, yet its vacuum step lies 0.26 ± 0.05 V from that of the stack with no layer, for an unknown cause. So the zero of these shifts is unsure by about that much, and those from the blank were mostly more negative than the measured ones.", "threshold_shift_of_all_cells_V": {"mean": -0.603, "standard_error": 0.077, "cells": 122, "mean_from_the_stack_with_no_layer": -0.338}, "r2SCAN": {"vacuum_step_hafnia_less_silica_eV": -1.246, "slab_gap_eV": 0.95, "highest_filled_state_shares": {"Si": 0.05, "O": 0.93, "Hf": 0.0, "Li": 0.03, "U": 0.0}, "lowest_empty_state_shares": {"Si": 0.0, "O": 0.08, "Hf": 0.0, "Li": 0.0, "U": 0.91}, "threshold_shift_V": -0.448, "largest_force_left_eV_per_angstrom": 0.591, "dopants": {"Li": {"effective_coordination_number": 3.05, "oxygen_bond_angstrom": 1.924, "share_of_its_oxygens_on_Si": 0.75, "share_of_its_oxygens_on_Hf": 0.25}, "U": {"effective_coordination_number": 4.83, "oxygen_bond_angstrom": 2.042, "share_of_its_oxygens_on_Si": 0.19, "share_of_its_oxygens_on_Hf": 0.71}}, "Si_O_Si_bridges": 43, "oxygens_on_one_Si": 10, "O_O_bonds": 0}, "structure_from_the_learned_potentials": {"cell_angstrom": [10.5, 10.5, 29.0], "elements": "Si O O O O O Si O O O O O Si Si O Si O O O Si O O O Si O Si Si Si O O Si Si O Si Si Si O O O Si Si O Si O O Si O O O O O Si O Si O O O O Si O Si O Si O O O O O O O O O O O O O O O Hf Hf O O O O O Hf Hf Hf Hf O O O O O O O Hf O Hf Hf O Hf O Hf Hf O O O O O Hf O O O O O O Hf O O O Hf O O Hf Hf O Hf O O Hf O Hf Hf O Hf O O O O O O Hf Hf O O Li U O O O O O O O Li O O Li U O U O U Li O", "tags": "1101111100111111100001001000011101100010000010000010101010100010111001111112221212212121112122112122222122211121121221121211111222122122111222111111111111111111111111", "positions_angstrom": [[10.038, 0.797, 11.549], [0.932, 5.818, 12.816], [5.498, 1.942, 7.884], [4.705, 8.028, 12.22], [10.414, 1.746, 10.243], [3.485, 8.095, 9.926], [2.525, 6.887, 9.478], [7.228, 8.71, 14.862], [8.62, 5.064, 6.784], [3.021, 6.167, 8.09], [3.254, 1.591, 12.588], [7.666, 3.609, 10.931], [4.77, 8.7, 10.69], [7.423, 2.341, 11.912], [3.596, 5.106, 12.874], [7.867, 4.047, 14.381], [4.816, 0.666, 17.234], [2.45, 4.68, 5.881], [6.457, 4.384, 8.113], [3.416, 8.642, 6.345], [3.221, 0.674, 7.524], [8.239, 5.734, 9.349], [1.993, 8.897, 7.141], [6.089, 3.212, 7.062], [9.37, 4.749, 14.239], [8.752, 9.887, 7.406], [2.376, 6.126, 6.576], [6.188, 8.374, 7.896], [5.011, 3.895, 6.058], [3.831, 1.868, 10.012], [2.167, 5.079, 12.076], [4.392, 1.302, 11.423], [9.232, 0.253, 6.107], [7.76, 5.257, 10.842], [9.84, 5.943, 13.179], [0.744, 7.982, 7.668], [3.233, 3.182, 7.877], [9.786, 8.64, 7.579], [1.059, 7.51, 9.196], [7.53, 5.58, 7.9], [8.826, 3.444, 6.686], [0.48, 1.343, 7.724], [0.002, 1.269, 6.165], [3.533, 9.895, 5.315], [2.578, 5.801, 10.669], [3.462, 3.5, 6.278], [7.404, 2.807, 6.214], [4.726, 8.61, 7.278], [8.807, 0.345, 8.726], [3.287, 2.171, 5.371], [4.44, 3.29, 18.143], [3.953, 1.818, 8.426], [8.973, 5.726, 11.846], [2.821, 0.724, 5.918], [1.786, 3.566, 11.696], [9.991, 2.781, 5.758], [5.813, 1.96, 11.85], [9.069, 2.975, 8.228], [4.162, 8.229, 13.811], [6.768, 6.92, 7.478], [9.789, 1.638, 8.785], [0.836, 6.633, 6.738], [1.786, 2.428, 12.868], [7.237, 9.408, 7.232], [4.624, 10.248, 11.1], [0.644, 8.824, 16.319], [7.813, 9.892, 17.101], [3.229, 7.18, 5.664], [1.272, 0.677, 5.404], [9.664, 7.435, 13.768], [2.478, 7.074, 18.1], [5.971, 8.539, 9.558], [2.161, 0.015, 18.219], [8.911, 5.058, 20.048], [5.54, 4.903, 16.515], [10.252, 5.29, 23.636], [2.195, 5.296, 23.675], [7.763, 3.548, 21.867], [8.395, 1.42, 16.101], [1.047, 0.041, 23.256], [2.819, 5.32, 15.817], [10.289, 3.54, 21.679], [2.196, 8.79, 23.675], [8.988, 1.758, 20.04], [4.996, 5.302, 23.617], [0.482, 0.01, 19.743], [3.627, 8.795, 22.141], [10.136, 3.456, 19.54], [0.846, 4.038, 15.918], [2.41, 0.596, 15.272], [4.998, 1.801, 23.619], [9.477, 10.359, 15.099], [10.289, 7.042, 21.679], [5.038, 7.047, 21.658], [1.254, 4.788, 19.6], [6.576, 6.38, 18.834], [8.88, 5.298, 22.163], [0.432, 6.044, 15.935], [8.879, 1.798, 22.163], [1.047, 7.043, 23.258], [7.765, 7.05, 21.868], [6.288, 0.05, 23.251], [4.996, 8.799, 23.615], [1.923, 7.224, 16.106], [1.048, 3.542, 23.258], [2.509, 0.042, 21.857], [5.036, 3.545, 21.662], [8.4, 1.092, 11.659], [8.292, 6.871, 16.438], [1.122, 2.052, 19.74], [6.289, 3.549, 23.25], [1.796, 2.988, 17.334], [9.173, 9.433, 19.813], [7.436, 5.3, 23.68], [6.576, 1.018, 15.378], [2.511, 3.545, 21.86], [10.252, 8.798, 23.635], [1.08, 6.918, 19.693], [7.837, 2.752, 13.423], [2.198, 1.791, 23.675], [5.002, 7.027, 14.545], [6.289, 7.05, 23.247], [10.03, 7.081, 18.565], [4.995, 8.333, 17.448], [4.238, 0.016, 19.12], [8.581, 5.841, 18.218], [9.689, 4.229, 17.677], [3.628, 1.794, 22.143], [7.439, 1.801, 23.685], [7.761, 0.051, 21.869], [5.685, 2.621, 16.83], [7.436, 8.801, 23.681], [3.627, 5.297, 22.143], [5.893, 9.749, 16.065], [2.508, 7.045, 21.856], [8.879, 8.8, 22.162], [3.78, 5.391, 19.885], [6.675, 5.04, 13.965], [3.92, 8.653, 19.932], [5.036, 0.048, 21.662], [10.256, 1.792, 23.631], [10.287, 0.038, 21.676], [2.774, 3.346, 19.179], [7.903, 0.252, 19.052], [7.654, 3.401, 15.844], [10.363, 9.778, 11.507], [4.089, 1.126, 14.396], [9.032, 8.498, 15.668], [7.414, 1.901, 17.818], [0.472, 1.517, 12.732], [1.319, 8.806, 20.113], [6.144, 10.185, 19.393], [6.396, 5.937, 11.275], [4.638, 9.648, 14.44], [3.668, 1.688, 20.027], [6.486, 6.758, 12.992], [10.086, 0.632, 17.806], [1.784, 3.255, 14.264], [0.309, 8.568, 12.656], [4.683, 6.934, 18.89], [2.625, 7.931, 14.254], [1.112, 0.67, 16.537], [10.252, 2.282, 15.733], [4.617, 4.964, 14.824], [4.721, 5.372, 11.275], [4.657, 2.93, 15.067]]}, "structure_after_r2SCAN": {"cell_angstrom": [10.5, 10.5, 29.0], "elements": "Si O O O O O Si O O O O O Si Si O Si O O O Si O O O Si O Si Si Si O O Si Si O Si Si Si O O O Si Si O Si O O Si O O O O O Si O Si O O O O Si O Si O Si O O O O O O O O O O O O O O O Hf Hf O O O O O Hf Hf Hf Hf O O O O O O O Hf O Hf Hf O Hf O Hf Hf O O O O O Hf O O O O O O Hf O O O Hf O O Hf Hf O Hf O O Hf O Hf Hf O Hf O O O O O O Hf Hf O O Li U O O O O O O O Li O O Li U O U O U Li O", "tags": "1101111100111111100001001000011101100010000010000010101010100010111001111112221212212121112122112122222122211121121221121211111222122122111222111111111111111111111111", "positions_angstrom": [[10.181, 0.743, 11.452], [1.3, 5.542, 12.888], [5.498, 1.942, 7.884], [4.758, 7.836, 12.054], [10.464, 1.793, 10.212], [3.461, 8.142, 9.85], [2.538, 6.879, 9.467], [7.618, 8.334, 14.614], [8.62, 5.064, 6.784], [3.021, 6.167, 8.09], [3.469, 1.423, 12.553], [7.763, 3.521, 10.855], [4.79, 8.635, 10.605], [7.559, 2.254, 11.837], [3.96, 4.936, 12.734], [8.16, 3.845, 14.408], [5.265, 0.294, 17.035], [2.45, 4.68, 5.881], [6.457, 4.384, 8.113], [3.416, 8.642, 6.345], [3.221, 0.674, 7.524], [8.269, 5.718, 9.342], [1.993, 8.897, 7.141], [6.089, 3.212, 7.062], [9.691, 4.444, 14.168], [8.752, 9.887, 7.406], [2.376, 6.126, 6.576], [6.188, 8.374, 7.896], [5.011, 3.895, 6.058], [3.883, 1.775, 10.007], [2.496, 4.911, 11.989], [4.552, 1.201, 11.348], [9.232, 0.253, 6.107], [8.062, 5.152, 10.862], [10.192, 5.588, 13.068], [0.744, 7.982, 7.668], [3.233, 3.182, 7.877], [9.786, 8.64, 7.579], [1.054, 7.479, 9.202], [7.53, 5.58, 7.9], [8.826, 3.444, 6.686], [0.48, 1.343, 7.724], [0.002, 1.269, 6.165], [3.533, 9.895, 5.315], [2.663, 5.814, 10.661], [3.462, 3.5, 6.278], [7.404, 2.807, 6.214], [4.726, 8.61, 7.278], [8.807, 0.345, 8.726], [3.287, 2.171, 5.371], [4.926, 2.985, 17.964], [3.953, 1.818, 8.426], [9.518, 5.298, 11.632], [2.821, 0.724, 5.918], [2.097, 3.408, 11.578], [9.991, 2.781, 5.758], [5.968, 1.847, 11.764], [9.069, 2.975, 8.228], [4.405, 8.058, 13.668], [6.768, 6.92, 7.478], [9.789, 1.638, 8.785], [0.836, 6.633, 6.738], [2.027, 2.262, 12.738], [7.237, 9.408, 7.232], [4.77, 10.146, 11.087], [0.974, 8.554, 16.172], [8.245, 9.548, 16.856], [3.229, 7.18, 5.664], [1.272, 0.677, 5.404], [9.836, 7.103, 13.524], [3.012, 6.657, 17.863], [6.01, 8.438, 9.539], [2.627, -0.373, 17.942], [9.379, 4.588, 19.804], [5.57, 5.179, 16.57], [10.782, 4.808, 23.402], [2.725, 4.814, 23.441], [8.293, 3.066, 21.633], [8.817, 1.089, 15.941], [1.577, -0.442, 23.022], [3.099, 5.064, 15.567], [10.819, 3.058, 21.444], [2.726, 8.307, 23.441], [9.507, 1.296, 19.817], [5.526, 4.82, 23.383], [0.964, -0.448, 19.506], [4.157, 8.313, 21.906], [10.619, 3.005, 19.316], [1.184, 3.781, 15.789], [2.868, 0.372, 15.126], [5.528, 1.319, 23.384], [9.844, 10.061, 14.837], [10.819, 6.56, 21.445], [5.568, 6.565, 21.424], [1.75, 4.323, 19.406], [7.14, 6.068, 18.628], [9.41, 4.816, 21.929], [0.735, 5.803, 15.807], [9.409, 1.316, 21.929], [1.577, 6.56, 23.023], [8.295, 6.568, 21.633], [6.818, -0.432, 23.016], [5.526, 8.317, 23.38], [2.243, 6.958, 15.989], [1.578, 3.059, 23.024], [3.039, -0.44, 21.623], [5.566, 3.063, 21.428], [8.545, 1.004, 11.643], [8.739, 6.66, 16.338], [1.619, 1.598, 19.479], [6.819, 3.067, 23.016], [2.235, 2.64, 17.114], [9.687, 8.985, 19.513], [7.966, 4.818, 23.446], [7.002, 0.699, 15.192], [3.041, 3.063, 21.626], [10.782, 8.316, 23.401], [1.725, 6.464, 19.575], [7.92, 2.674, 13.354], [2.728, 1.309, 23.441], [5.311, 6.874, 14.357], [6.819, 6.567, 23.013], [10.656, 6.622, 18.452], [5.476, 8.031, 17.224], [4.715, -0.488, 18.892], [9.161, 5.499, 18.05], [10.186, 3.857, 17.451], [4.158, 1.312, 21.909], [7.969, 1.319, 23.451], [8.291, -0.431, 21.634], [6.1, 2.126, 16.73], [7.966, 8.319, 23.447], [4.157, 4.815, 21.909], [6.302, 9.392, 15.804], [3.038, 6.563, 21.622], [9.409, 8.318, 21.927], [4.239, 5.033, 19.644], [7.06, 4.994, 14.193], [4.452, 8.125, 19.687], [5.566, -0.434, 21.428], [10.786, 1.31, 23.397], [10.817, -0.444, 21.442], [3.255, 2.9, 19.006], [8.373, -0.18, 18.854], [7.978, 3.131, 15.844], [10.485, 9.732, 11.235], [4.492, 0.985, 14.215], [9.455, 8.225, 15.453], [7.865, 1.498, 17.686], [0.686, 1.393, 12.612], [1.876, 8.388, 19.873], [6.616, 9.739, 19.163], [6.942, 5.962, 11.634], [5.004, 9.451, 14.234], [4.175, 1.204, 19.772], [7.181, 6.777, 13.416], [10.497, 0.28, 17.575], [2.09, 3.022, 14.15], [0.008, 8.159, 11.963], [5.225, 6.48, 18.568], [2.927, 7.756, 14.22], [1.556, 0.433, 16.361], [10.647, 1.965, 15.562], [4.951, 4.824, 14.744], [5.17, 5.897, 11.626], [5.163, 2.807, 15.009]]}, "run_times": ["melt and quench of 2 cells with the learned potential PET-MAD, 64 runs (166 atoms): 2,204 to 5,526 s each on 4 vCPUs (AMD EPYC, Intel Xeon).", "r²SCAN relaxation, 127 runs (166 atoms): 460 to 5,782 s each on 16 vCPUs (AMD EPYC, Intel Xeon).", "HSE06 single point, 4 runs (166 atoms): 668 to 1,312 s each on 16 vCPUs (AMD EPYC, Intel Xeon)."]}